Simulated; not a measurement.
{"formula": "Y4ScS4", "space_group": "I4/m", "property": "optical response and colour of a metal", "method": {"name": "r²SCAN", "program": "dft", "known_error": "In our tests on 21 metals, its reflectance near 633 nm missed the measured one by 4 percentage points in the median, but by 19 to 28 in copper, TiN and AuAl₂, and in an earlier test by 38 in VN."}, "notes": ["The spectrum is that of independent particles, without local fields or spin–orbit coupling. The free electrons' damping isn't calculated, but taken as 0.1 eV. The transitions between bands are smeared by 0.1 eV, and their lifetimes, which would smooth peaks and dips, are left out.", "A reflectance is a flat surface's at normal incidence, and the colour is that of its mirror reflection in daylight. They and ε are means over polarisations. The film is free-standing and has that mean ε, and the sunlight is AM1.5G. The sphere is far smaller than the wavelength, and a value for a range is a mean over photon energy.", "The lowest plasmon is taken as the first energy at which ε₁ rises through zero with an ε₂ under 2, or under 5 if that zero is sharp. The strongest peak of energy loss can lie far higher. Over 8 eV ε₁ often grazes zero, so the plasmon can be many eV wide, and another zero could have counted. Its energy hasn't been tested against measurement."], "structure": {"cell": {"a": 8.514, "c": 5.487}, "sites": [["Y", "8h", 0.2016, 0.4015, 0], ["Sc", "2a", 0, 0, 0], ["S", "8h", 0.0953, 0.7072, 0]], "relaxed_in": "r²SCAN", "starting_structure": "a calculated one from the Alexandria database"}, "values": {"unscreened_plasma_energy_of_free_electrons_eV": 3.57, "least_unscreened_plasma_energy_over_polarisations_eV": 3.48, "polarisation_of_plasmon_and_onset": "none, as they are those of the mean ε", "lowest_plasmon_eV": 12.9, "interband_onset_eV": null, "reflectance_percent": {"450 nm": 42, "550 nm": 57, "633 nm": 68, "650 nm": 69}, "permittivity_at_633_nm": {"ε1": -8.8, "ε2": 7.9}, "interband_ε2": {"0.5 eV": 39, "0.75 eV": 36, "1 eV": 34, "1.25 eV": 27, "1.5 eV": 20, "2 eV": 7.2, "3 eV": 4.8, "5 eV": 2.8}, "plasmonic_quality_−ε1/ε2_at_633_nm": 1.1, "colour_CIELAB": {"L*": 80, "a*": 3, "b*": 15, "C*": 15}, "sunlight_absorbed_by_an_opaque_piece_percent": 39, "daylight_through_a_10_nm_film_percent": 50, "width_of_hyperbolic_range_eV": 0.0, "absorption_of_a_small_sphere_in_water_um2_per_um3": {"400 to 700 nm": 40, "700 to 1350 nm": 5.3}, "mean_interband_ε2_from_800_to_2500_nm": 31}, "ground_state": {"method": "r²SCAN", "program": "dft", "energy_above_hull_meV_per_atom": 48, "magnetic_order": "none"}, "notes_on_the_results": {"notes": ["The free electrons' plasma energy is 3.57 eV (3.5 across c and 3.7 along c). The mean ε₁ first rises through zero at 3.60 eV, but with an ε₂ of 2.4 that is too damped to count as a plasmon. With such a loss a zero counts only if its width is under a fifth of its energy, and this one's width is 1.07 eV. The lowest zero that is sharp, or has little loss, is the plasmon at 12.90 eV.", "Up to 8 eV, the mean ε₂ of the transitions between bands has a local peak of 6.7 at 6.5 eV. It is already over 1 at 0.3 eV, the lowest energy that is looked at, so no onset is given. A clear window, in which it stays under 1 just above the plasmon, is looked for only where the plasmon lies under 5 eV.", "Between 0.5 and 5 eV, a small sphere of it in water absorbs with its most prominent peak at 3.24 eV, where its cross-section for each volume is 78 μm² per μm³ and ε is −1.7 + 2.7i. The sphere's plasmon needs ε₁ near −3.5 and a small ε₂.", "From 1.27 eV to 1.53 eV, ε₁ is negative for one polarisation and positive for another, and that is the widest of several such stretches. But to count as hyperbolic it has to be larger in size than ε₂ in both, and no such range is 0.05 eV wide. Within that stretch it comes nearest at 1.44 eV, where ε is −18 + 18i across c and 5.7 + 24i along c."]}, "run_times": {"this_property": ["r²SCAN single point with independent-particle optics (9 atoms, 320 k-points, 80-point k-mesh for the optics, 124 bands, k·p interpolation between the k-points): 49 s on 4 vCPUs (AMD EPYC)."]}}